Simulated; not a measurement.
{"series": "A free film of tetragonal (P4₂/nmc) ZrO2 with (100) faces, 8 layers of cations thick, at its crystal's own lattice, with n × (O replaced by NH) on each face of the cell", "what_changes": "the number n", "about": "These values are gathered from the members' own records, and the series may have further members that aren't given here. A pair of members is compared in the methods that have both. The methods disagree on it if two put it in opposite orders, each by more than any stated margin, and it's otherwise too close to tell if one is within that margin. Signs are counted likewise. A percentage is null where the mean size is within the margin. Agreement between methods doesn't show that they're right.", "quantities": [{"quantity": "the mean surface energy of its two faces, against free NH3 and H2O at 0 K, in J/m²", "methods_and_checks": ["Single points, in VASP unless another code is named, on r²SCAN+rVV10 structures that the learned potential PET-MAD searched, at 0 K with static nuclei. One-shot HSE06 is HSE06's energy and levels on r²SCAN+rVV10's orbitals, without self-consistency. It hasn't been checked against measurements. A search with twice the effort, from another seed, found a lower form, by over 0.02 J/m², in 3 of 34 films with an ending or moved ions that keep their phase. The largest gain was 0.09 J/m², or 8% of their mean surface energy. The records give the forms so found, but a film with no such start may have missed as much."], "members": [{"member": "n = 1", "note": "A film that we count as having left this phase is 0.10 J/m² lower in r²SCAN+rVV10.", "r²SCAN+rVV10": 2.199, "r²SCAN": 1.971, "PBEsol": 1.803, "LDA": 2.07, "one-shot HSE06": 1.819, "HSE06": 1.818}, {"member": "n = 3", "note": "A film that we count as having left this phase is 0.08 J/m² lower in r²SCAN+rVV10.", "r²SCAN+rVV10": 3.018, "r²SCAN": 2.816, "PBEsol": 2.573, "LDA": 2.838, "one-shot HSE06": 2.601, "HSE06": 2.602}], "agreement": {"margin": 0.02, "all methods": {"on_each_member's_sign": {"agree": 2, "disagree": 0}, "on_each_pair's_order": {"agree": 1, "disagree": 0}}, "r²SCAN against r²SCAN+rVV10": {"on_each_member's_sign": {"agree": 2, "disagree": 0}, "on_each_pair's_order": {"agree": 1, "disagree": 0}, "mean_difference": -0.215, "mean_absolute_difference_as_percent_of_the_mean_size": 8.2, "mean_absolute_difference_in_changes_between_members_as_percent_of_their_mean_size": 3.2}, "PBEsol against r²SCAN+rVV10": {"on_each_member's_sign": {"agree": 2, "disagree": 0}, "on_each_pair's_order": {"agree": 1, "disagree": 0}, "mean_difference": -0.42, "mean_absolute_difference_as_percent_of_the_mean_size": 16.1, "mean_absolute_difference_in_changes_between_members_as_percent_of_their_mean_size": 6.0}, "LDA against r²SCAN+rVV10": {"on_each_member's_sign": {"agree": 2, "disagree": 0}, "on_each_pair's_order": {"agree": 1, "disagree": 0}, "mean_difference": -0.154, "mean_absolute_difference_as_percent_of_the_mean_size": 5.9, "mean_absolute_difference_in_changes_between_members_as_percent_of_their_mean_size": 6.2}, "one-shot HSE06 against r²SCAN+rVV10": {"on_each_member's_sign": {"agree": 2, "disagree": 0}, "on_each_pair's_order": {"agree": 1, "disagree": 0}, "mean_difference": -0.398, "mean_absolute_difference_as_percent_of_the_mean_size": 15.3, "mean_absolute_difference_in_changes_between_members_as_percent_of_their_mean_size": 4.5}, "HSE06 against r²SCAN+rVV10": {"on_each_member's_sign": {"agree": 2, "disagree": 0}, "on_each_pair's_order": {"agree": 1, "disagree": 0}, "mean_difference": -0.398, "mean_absolute_difference_as_percent_of_the_mean_size": 15.3, "mean_absolute_difference_in_changes_between_members_as_percent_of_their_mean_size": 4.3}}}, {"quantity": "the film's energy over the compound's usual crystal, against free NH3 and H2O at 0 K, in meV per cation", "methods_and_checks": ["Single points, in VASP unless another code is named, on r²SCAN+rVV10 structures that the learned potential PET-MAD searched, at 0 K with static nuclei. One-shot HSE06 is HSE06's energy and levels on r²SCAN+rVV10's orbitals, without self-consistency. It hasn't been checked against measurements. A search with twice the effort, from another seed, found a lower form, by over 0.02 J/m², in 3 of 34 films with an ending or moved ions that keep their phase. The largest gain was 0.09 J/m², or 8% of their mean surface energy. The records give the forms so found, but a film with no such start may have missed as much."], "members": [{"member": "n = 1", "note": "A film that we count as having left this phase is 0.10 J/m² lower in r²SCAN+rVV10.", "r²SCAN+rVV10": 702.6, "r²SCAN": 655.1, "PBEsol": 604.9, "LDA": 658.8, "one-shot HSE06": 627.6, "HSE06": 626.0}, {"member": "n = 3", "note": "A film that we count as having left this phase is 0.08 J/m² lower in r²SCAN+rVV10.", "r²SCAN+rVV10": 941.7, "r²SCAN": 901.6, "PBEsol": 829.7, "LDA": 883.1, "one-shot HSE06": 855.8, "HSE06": 854.9}], "agreement": {"margin": 3.0, "all methods": {"on_each_member's_sign": {"agree": 2, "disagree": 0}, "on_each_pair's_order": {"agree": 1, "disagree": 0}}, "r²SCAN against r²SCAN+rVV10": {"on_each_member's_sign": {"agree": 2, "disagree": 0}, "on_each_pair's_order": {"agree": 1, "disagree": 0}, "mean_difference": -43.8, "mean_absolute_difference_as_percent_of_the_mean_size": 5.3, "mean_absolute_difference_in_changes_between_members_as_percent_of_their_mean_size": 3.1}, "PBEsol against r²SCAN+rVV10": {"on_each_member's_sign": {"agree": 2, "disagree": 0}, "on_each_pair's_order": {"agree": 1, "disagree": 0}, "mean_difference": -105.0, "mean_absolute_difference_as_percent_of_the_mean_size": 12.8, "mean_absolute_difference_in_changes_between_members_as_percent_of_their_mean_size": 6.0}, "LDA against r²SCAN+rVV10": {"on_each_member's_sign": {"agree": 2, "disagree": 0}, "on_each_pair's_order": {"agree": 1, "disagree": 0}, "mean_difference": -51.2, "mean_absolute_difference_as_percent_of_the_mean_size": 6.2, "mean_absolute_difference_in_changes_between_members_as_percent_of_their_mean_size": 6.2}, "one-shot HSE06 against r²SCAN+rVV10": {"on_each_member's_sign": {"agree": 2, "disagree": 0}, "on_each_pair's_order": {"agree": 1, "disagree": 0}, "mean_difference": -80.5, "mean_absolute_difference_as_percent_of_the_mean_size": 9.8, "mean_absolute_difference_in_changes_between_members_as_percent_of_their_mean_size": 4.6}, "HSE06 against r²SCAN+rVV10": {"on_each_member's_sign": {"agree": 2, "disagree": 0}, "on_each_pair's_order": {"agree": 1, "disagree": 0}, "mean_difference": -81.7, "mean_absolute_difference_as_percent_of_the_mean_size": 9.9, "mean_absolute_difference_in_changes_between_members_as_percent_of_their_mean_size": 4.3}}}, {"quantity": "the film's gap, in eV", "methods_and_checks": ["Single points, in VASP unless another code is named, on r²SCAN+rVV10 structures that the learned potential PET-MAD searched, at 0 K with static nuclei. One-shot HSE06 is HSE06's energy and levels on r²SCAN+rVV10's orbitals, without self-consistency. The crystals' ionisation energies in HSE06, one-shot or self-consistent, against 9 from photoemission on oxides and GaN: 7% off on average (our mark is 10%), and 3 are too large in size; the changes between them are 71% off (mark 50%), and 24 of 27 go the right way. This missed our marks. A search with twice the effort, from another seed, found a lower form, by over 0.02 J/m², in 3 of 34 films with an ending or moved ions that keep their phase. The largest gain was 0.09 J/m², or 8% of their mean surface energy. The records give the forms so found, but a film with no such start may have missed as much. With hydrogen on the faces, the levels depend on which of several nearly tied arrangements is lowest. In 33 of our first 94 watered films with several forms, those within 0.1 eV of each other differed by over 0.5 eV in the vacuum's step, and by up to 1.9 eV, or 30% of an ionisation energy. One-shot gaps are wider than self-consistent ones by 10% in TiO2, 32% in CeO2, and within 5% of them in our other compounds that had both."], "members": [{"member": "n = 1", "note": "A film that we count as having left this phase is 0.10 J/m² lower in r²SCAN+rVV10.", "r²SCAN+rVV10": 3.89, "one-shot HSE06": 5.01, "HSE06": 4.92}, {"member": "n = 3", "note": "A film that we count as having left this phase is 0.08 J/m² lower in r²SCAN+rVV10.", "r²SCAN+rVV10": 3.63, "one-shot HSE06": 4.65, "HSE06": 4.44}], "agreement": {"margin": 0.05, "all methods": {"on_each_member's_sign": {"agree": 2, "disagree": 0}, "on_each_pair's_order": {"agree": 1, "disagree": 0}}, "one-shot HSE06 against r²SCAN+rVV10": {"on_each_member's_sign": {"agree": 2, "disagree": 0}, "on_each_pair's_order": {"agree": 1, "disagree": 0}, "mean_difference": 1.07, "mean_absolute_difference_as_percent_of_the_mean_size": 28.5, "mean_absolute_difference_in_changes_between_members_as_percent_of_their_mean_size": 38.5}, "HSE06 against r²SCAN+rVV10": {"on_each_member's_sign": {"agree": 2, "disagree": 0}, "on_each_pair's_order": {"agree": 1, "disagree": 0}, "mean_difference": 0.92, "mean_absolute_difference_as_percent_of_the_mean_size": 24.5, "mean_absolute_difference_in_changes_between_members_as_percent_of_their_mean_size": 84.6}}}, {"quantity": "the crystal's ionisation energy through the film's faces, as their mean, in eV", "methods_and_checks": ["Single points, in VASP unless another code is named, on r²SCAN+rVV10 structures that the learned potential PET-MAD searched, at 0 K with static nuclei. One-shot HSE06 is HSE06's energy and levels on r²SCAN+rVV10's orbitals, without self-consistency. The crystals' ionisation energies in HSE06, one-shot or self-consistent, against 9 from photoemission on oxides and GaN: 7% off on average (our mark is 10%), and 3 are too large in size; the changes between them are 71% off (mark 50%), and 24 of 27 go the right way. This missed our marks. A search with twice the effort, from another seed, found a lower form, by over 0.02 J/m², in 3 of 34 films with an ending or moved ions that keep their phase. The largest gain was 0.09 J/m², or 8% of their mean surface energy. The records give the forms so found, but a film with no such start may have missed as much. With hydrogen on the faces, the levels depend on which of several nearly tied arrangements is lowest. In 33 of our first 94 watered films with several forms, those within 0.1 eV of each other differed by over 0.5 eV in the vacuum's step, and by up to 1.9 eV, or 30% of an ionisation energy. One-shot gaps are wider than self-consistent ones by 10% in TiO2, 32% in CeO2, and within 5% of them in our other compounds that had both."], "members": [{"member": "n = 1", "note": "A film that we count as having left this phase is 0.10 J/m² lower in r²SCAN+rVV10.", "r²SCAN+rVV10": 6.51, "one-shot HSE06": 7.22, "HSE06": 7.12}, {"member": "n = 3", "note": "A film that we count as having left this phase is 0.08 J/m² lower in r²SCAN+rVV10.", "r²SCAN+rVV10": 5.66, "one-shot HSE06": 6.37, "HSE06": 6.26}], "agreement": {"margin": 0.05, "all methods": {"on_each_member's_sign": {"agree": 2, "disagree": 0}, "on_each_pair's_order": {"agree": 1, "disagree": 0}}, "one-shot HSE06 against r²SCAN+rVV10": {"on_each_member's_sign": {"agree": 2, "disagree": 0}, "on_each_pair's_order": {"agree": 1, "disagree": 0}, "mean_difference": 0.71, "mean_absolute_difference_as_percent_of_the_mean_size": 11.7, "mean_absolute_difference_in_changes_between_members_as_percent_of_their_mean_size": 0.0}, "HSE06 against r²SCAN+rVV10": {"on_each_member's_sign": {"agree": 2, "disagree": 0}, "on_each_pair's_order": {"agree": 1, "disagree": 0}, "mean_difference": 0.605, "mean_absolute_difference_as_percent_of_the_mean_size": 9.9, "mean_absolute_difference_in_changes_between_members_as_percent_of_their_mean_size": 1.2}}}, {"quantity": "the mean surface stress, in N/m", "methods_and_checks": ["Single points, in VASP unless another code is named, on r²SCAN+rVV10 structures that the learned potential PET-MAD searched, at 0 K with static nuclei. One-shot HSE06 is HSE06's energy and levels on r²SCAN+rVV10's orbitals, without self-consistency. It hasn't been checked against measurements. A search with twice the effort, from another seed, found a lower form, by over 0.02 J/m², in 3 of 34 films with an ending or moved ions that keep their phase. The largest gain was 0.09 J/m², or 8% of their mean surface energy. The records give the forms so found, but a film with no such start may have missed as much."], "members": [{"member": "n = 1", "note": "A film that we count as having left this phase is 0.10 J/m² lower in r²SCAN+rVV10.", "r²SCAN+rVV10": 4.39}, {"member": "n = 3", "note": "A film that we count as having left this phase is 0.08 J/m² lower in r²SCAN+rVV10.", "r²SCAN+rVV10": 3.75}]}]}